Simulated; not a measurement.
{"formula": "Pt7Ge2B2", "space_group": "Cmmm", "property": "plasma frequency and Fermi velocity", "method": {"name": "r²SCAN", "program": "The DFT code and BoltzTraP2 26.3.1", "known_error": "In our tests on 28 metals, its plasma frequencies missed the measured ones by 13% in the median and were mostly too high, most of all in the magnets Fe and FeSn, at 1.7 and 2.6 times the measured."}, "notes": ["BoltzTraP2 interpolated the bands from 215 irreducible k-points. The sums over the Fermi surface are at 300 K, without spin–orbit coupling. The plasma frequency is Drude's, unscreened. All electrons are taken to have one mean free path λ, which isn't calculated. Correlations that make electrons heavier are left out."], "structure": {"cell": {"a": 7.377, "b": 7.98, "c": 5.459}, "sites": [["Pt", "2a", 0, 0, 0], ["Pt", "4l", 0, 0.5, 0.2512], ["Pt", "8m", 0.25, 0.25, 0.2414], ["Ge", "4h", 0.1753, 0, 0.5], ["B", "4i", 0, 0.2867, 0]], "relaxed_in": "r²SCAN", "starting_structure": "a calculated one from the Alexandria database"}, "values": {"plasma_frequency_eV": 4.81, "rms_fermi_velocity_1e5_m_per_s": 7.91, "resistivity_times_mean_free_path_1e-16_ohm_m2": 18.0, "lowest_plasma_frequency_eV": 4.26, "highest_plasma_frequency_eV": 5.07, "resistivity_times_mean_free_path_along_best_axis_1e-16_ohm_m2": 15.1, "resistivity_times_mean_free_path_along_worst_axis_1e-16_ohm_m2": 22.3}, "ground_state": {"method": "r²SCAN", "program": "dft", "energy_above_hull_meV_per_atom": 75, "magnetic_order": "none"}, "notes_on_the_results": {"notes": ["The plasma frequency is 5.07 eV along a, 5.06 along c and 4.26 along b, with a root mean square of 4.81. On their own k-mesh, these sums have 0.21 states per eV and atom at the Fermi level.", "The resistivity times λ is 15.1 × 10⁻¹⁶ Ω m² along c, 17.9 along a and 22.3 along b, with a harmonic mean of 18.0."]}, "run_times": {"this_property": ["r²SCAN single point with band energies, 3 runs (11 atoms, 288 k-points): from 11 s (bands at 93 k-points) to 20 s (bands at 320 k-points) on 16 vCPUs (AMD EPYC), summing to 45 s.", "BoltzTraP2, band interpolation and Boltzmann transport, 2 runs (11 atoms): 10 s (4 bands, 93 irreducible k-points) and 10 s (5 bands, 215 irreducible k-points) on 4 vCPUs (Intel Xeon).", "Together these used 13 vCPU-minutes."]}}